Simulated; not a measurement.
{"formula": "BaEu2V2O8", "space_group": "R-3m", "property": "effective masses", "method": {"name": "r²SCAN without spin–orbit coupling or phonons, as the bare bands' conductivity masses, averaged over each edge's carriers at 300 K", "program": "The DFT code and BoltzTraP2 26.3.1", "known_error": "We have no test on magnets or on bands as narrow as its holes', whose masses depend strongly on the functional, and whose real carriers often hop as small polarons."}, "notes": ["A carrier's mass is the harmonic mean over directions.", "The distance to the next band is the least at one k-point, among the states within 0.1 eV of the edge.", "A density-of-states mass is that of one band with both spins which would hold as many carriers.", "Spin–orbit coupling on its heavy atoms can change the masses markedly.", "The moments are held in their order, which a real crystal may have lost at 300 K. Another order, even of nearly the same energy, can halve or double a heavy mass.", "Values are capped at 50 mₑ. A heavier mass is only rough, and the interpolation's noise can make it far too light.", "r²SCAN puts europium's filled 4f states too high, so the holes here may be theirs where a real crystal's aren't.", "Coordinates of k are in the reciprocal axes of the conventional cell.", "The remaining notes are on the crystal's structure and ground state.", "r²SCAN can make the volume of a compound of divalent Eu 5% too small.", "r²SCAN puts europium's filled 4f states too high, so the real gap may be much wider than r²SCAN's.", "r²SCAN can choose the wrong magnetic order, or give one to a crystal that really has none."], "caution": "Some of these results are doubtful; see the notes after them.", "structure": {"cell": {"a": 5.615, "c": 20.247}, "sites": [["Ba", "3a", 0, 0, 0], ["Eu", "6c", 0, 0, 0.2027], ["V", "6c", 0, 0, 0.4092], ["O", "6c", 0, 0, 0.3244], ["O", "18h", 0.168, 0.832, 0.1059]], "relaxed_in": "r²SCAN", "starting_structure": "a calculated one from the Open Quantum Materials Database"}, "values": {"electron_mass_mₑ": 2.5, "electron_masses_by_direction_mₑ": {"in the ab plane": 2.8, "along c": 2.1}, "electron_density_of_states_mass_mₑ": 3.1, "effective_density_of_conduction_states_at_300_K_per_cm3": 1.4e+20, "conduction_bottom_at": "zone-boundary point k = (0.5, 0, 0.5)", "distance_to_the_next_conduction_band_of_its_spin_eV": 0.22, "distance_to_the_conduction_bottom_of_the_other_spin_eV": 0.23, "hole_mass_mₑ": "over 50", "hole_masses_by_direction_mₑ": {"in the ab plane": "over 50", "along c": "over 50"}, "hole_density_of_states_mass_mₑ": 42, "effective_density_of_valence_states_at_300_K_per_cm3": 6.8e+21, "valence_top_at": "near k = (0.02, 0.24, 1.44)", "distance_to_the_next_valence_band_of_its_spin_eV": 0.0, "distance_to_the_valence_top_of_the_other_spin_eV": "over 3"}, "ground_state": {"method": "r²SCAN", "program": "dft", "energy_above_hull_meV_per_atom": 18, "magnetic_order": "ferromagnetic"}, "notes_on_the_results": {"notes": ["Holes, whose edge lies at a point near k = (0.02, 0.24, 1.44): 180 mₑ in the ab plane and 82 along c, with a harmonic mean of 130. Their density-of-states mass, that of one band with both spins which would hold as many carriers as all their valleys do, is 41.7 mₑ. At the edge's own wavevector, the next band of its spin lies 0.03 eV lower. Among the states within 0.1 eV of the edge, that vertical distance falls to zero. The other spin's edge lies about 3.64 eV lower.", "HSE06 puts the valence top at zone-boundary point k = (0, 0, 1.5), so the holes' masses may differ from these.", "The gap of these bands, 0.39 eV, is well under HSE06's, 1.83, so their edges may be other states than the real ones, or have other shapes.", "The remaining notes are on the crystal's structure and ground state.", "Going by its formulas, the lowest mixture of competing phases holds more trivalent Eu than the crystal does. r²SCAN binds that ion too weakly, and so puts the crystal too low against that mixture."]}, "run_times": {"this_property": ["r²SCAN single point with band energies, 5 runs (13 atoms, 242 k-points, spin-polarised): from 11 s (bands at 40 k-points) to 63 s (bands at 320 k-points) on 16 vCPUs (Intel Xeon), summing to 2.9 min.", "r²SCAN single point with band energies (13 atoms, 242 k-points, bands at 1 k-point, spin-polarised): 23 s on 4 vCPUs (Intel Xeon).", "BoltzTraP2, band interpolation and Boltzmann transport (13 atoms, 22 bands, 273 irreducible k-points): 11 s on 4 vCPUs (AMD EPYC).", "Together these used 49 vCPU-minutes."]}}